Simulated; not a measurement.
{"formula": "Al2TiBr8", "space_group": "C2/c", "property": "relaxed structure and formation energy", "method": {"name": "r²SCAN+U+rVV10 (U = 1.4 eV on Ti)", "program": "dft", "known_error": "On oxides and halides with a U in our tests, it missed measured formation enthalpies by 0.03 eV per atom and volumes by 2% on average. Its competing phases and elements may have used any of our builds. Put on one zero, their energies agreed within 0.13 meV per atom in nine of ten, but about one magnetic run in fifty ended in another state."}, "notes": ["The hull is built from a list of measured and predicted phases of these elements, in the same method. Most of those were relaxed by a learned potential and then loosely by DFT, which in a few left the potential's cell as it was.", "The energies of the metals with a U, and of O₂, F₂ and Cl₂, each have a shift that is fitted to measured formation enthalpies.", "A label such as Br1 counts that element's sites, in the structure's order.", "The formation energy is relative to fcc Al, Ti's fitted energy and solid Br₂.", "In our tests on five chlorides and bromides, the gap in r²SCAN with a U was up to 1.5 eV too narrow.", "r²SCAN+U+rVV10 can choose the wrong magnetic order, or give one to a crystal that really has none."], "caution": "Some of these results are doubtful; see the notes after them.", "structure": {"cell": {"a": 18.126, "b": 7.93, "c": 12.481, "beta": 131.56}, "sites": [["Al", "8f", 0.0896, 0.2552, 0.0332], ["Ti", "4e", 0, 1.0095, 0.25], ["Br", "8f", 0.0709, 0.2396, 0.6887], ["Br", "8f", 0.0896, 0.2594, 0.2209], ["Br", "8f", 0.1597, 0.0066, 0.0347], ["Br", "8f", 0.1692, 0.4878, 0.0515]], "relaxed_in": "r²SCAN+U+rVV10 (U = 1.4 eV on Ti)", "before_relaxation": {"source": "a calculated one from the Materials Project", "space_group": "C2/c", "cell": {"a": 19.063, "b": 8.688, "c": 12.578, "beta": 128.48}, "sites": [["Al", "8f", 0.0836, 0.2421, 0.0285], ["Ti", "4e", 0, 0.9973, 0.25], ["Br", "8f", 0.0629, 0.2277, 0.6794], ["Br", "8f", 0.0826, 0.2257, 0.216], ["Br", "8f", 0.1475, 0.0174, 0.015], ["Br", "8f", 0.1561, 0.4622, 0.0506]]}}, "values": {"formation_energy_eV_per_atom": -1.309, "energy_above_hull_meV_per_atom": 0, "band_gap_eV": 2.36, "gap_is_direct": false, "least_direct_gap_eV": 2.42, "density_g_per_cm3": 3.67, "volume_Å3_per_atom": 30.51, "magnetic_order": "antiferromagnetic", "kind_of_order_is_decided_in_this_method": true, "net_moment_μB_per_formula_unit": 0.0, "dimensions_of_bonding": 1, "is_polar": false, "nearest_neighbours_Å": {"Al–Br": 2.26, "Ti–Br": 2.72}, "neighbours": {"Al": "4 Br (1 at 2.26 and 3 at 2.34 Å) [AlBr₄ tetrahedron, angles 102 to 112°]", "Ti": "6 Br (2 at 2.72 and 4 at 2.73 Å) [TiBr₆ octahedron, angles 84 to 94°]", "Br1": "1 Al at 2.34 Å and 1 Ti at 2.73 Å (Al–Br–Ti 86°)", "Br2": "1 Al at 2.34 Å and 1 Ti at 2.73 Å (Al–Br–Ti 121°)", "Br3": "1 Al at 2.34 Å and 1 Ti at 2.72 Å (Al–Br–Ti 86°)", "Br4": "1 Al at 2.26 Å"}, "shortest_distances_of_other_pairs_Å": {"Al–Ti": 3.45}, "lowest_mixture_of_other_formulas": [{"formula": "AlBr3", "space_group": "C2/m", "share_of_atoms": 0.727, "formation_energy_eV_per_atom": -1.246, "structure_is_by_analogy": true}, {"formula": "TiBr2", "space_group": "P-3m1", "share_of_atoms": 0.273, "formation_energy_eV_per_atom": -1.465, "structure_is_from": "the Materials Project"}], "energy_above_that_mixture_meV_per_atom": -4}, "notes_on_the_results": {"notes": ["DFT reaches this structure both by itself and after a learned potential has taken the relaxation's first steps. No distortion of lower symmetry was looked for, except any that an order of spins or orbitals brings, so the crystal may be unstable against one.", "Through its 4 Br, Al shares an edge with 1 Ti, and a corner with 1 Ti. Through its 6 Br, Ti shares edges with 2 Al, and corners with 2 Al.", "The strongest bonds, judged by their lengths, form chains, and the shortest contact between those is Br–Br at 3.85 Å.", "The AlBr₃ in the mixture lies 26 meV per atom below a measured form, which is in space group P2_1/c (COD 1557154).", "Another structure of this formula, in space group Pnnm, is level with the crystal, and has nearly the same volume.", "Occupations of the d shells' natural orbitals, out of 1 for each spin, with U = 1.4 eV on Ti: Ti, majority 0.99, 0.98, 0.15, 0.14, 0.05 and minority 0.13, 0.12, 0.04, 0.03 × 2.", "The electrons with a U may settle in several states, and this is the lowest that a search found in this cell.", "The band gap is indirect, from the zone-boundary point k = (0.5, 0.5, −0.5) to the zone-boundary point k = (0, 0, 0.5). The least direct gap lies at a point near k = (0.25, 0.33, −0.25). Here k is in the reciprocal axes of the conventional cell."]}, "run_times": {"relaxation_and_ground_state": ["The learned potential PET-MAD, first guess at the structure, which DFT may not use (22 atoms): 14 s on 4 vCPUs (Intel Xeon).", "r²SCAN+U+rVV10 single point, 24 runs (spin-polarised): from 10 s (22 atoms, 18 k-points) to 26 s (44 atoms, 18 k-points, light settings) on 16 vCPUs (AMD EPYC), summing to 6.8 min.", "r²SCAN+U+rVV10 single point (22 atoms, 18 k-points, light settings): 14 s on 4 vCPUs (AMD EPYC).", "r²SCAN+U+rVV10 search for the lowest filling of the orbitals, 3 runs (22 atoms, spin-polarised, light settings): from 58 s to 3.9 min (both of those: 9 k-points) on 4 vCPUs (AMD EPYC), summing to 8.5 min.", "r²SCAN+U+rVV10 relaxation, 5 runs (22 atoms, spin-polarised): from 14 s (16 k-points, 2 steps) to 52 s (60 k-points, 2 steps) on 16 vCPUs (AMD EPYC), summing to 2.5 min.", "r²SCAN+U+rVV10 single point with band energies, 2 runs (22 atoms, 60 k-points, spin-polarised): 38 s (bands at 35 k-points) and 62 s (bands at 48 k-points) on 16 vCPUs (AMD EPYC).", "Together these used 3.5 vCPU-hours."]}}